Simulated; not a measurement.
{"formula": "La6IrS5", "space_group": "C2/m", "property": "Bader charges", "method": {"name": "r²SCAN+rVV10, with Bader's analysis of the density", "program": "our DFT code", "known_error": "In our tests on over 100 crystals, our DFT code's and VASP's mean charges of an element differed by 0.01 e in the median, and by about 0.3 e at most, in perchlorates, where our DFT code's match a calculation with all the electrons."}, "notes": ["A Bader charge is not an oxidation state: in a salt it's usually smaller, and in an alloy it also counts how the atoms share the space.", "Our own script averages the atoms' charges, and gives any maximum of the density on a bond between two like atoms of a non-metal or metalloid to those atoms.", "Electrons between the atoms, as in an electride, count as an atom's unless the density has a maximum there.", "The values leave out spin–orbit coupling."], "values": {"mean_charges_e": {"La": 1.6, "Ir": -2.04, "S": -1.51}, "mean_basin_volumes_Å3": {"La": 22.2, "Ir": 33.7, "S": 28.2}}, "structure": {"cell": {"a": 7.247, "b": 12.508, "c": 7.22, "beta": 109.54}, "sites": [["La", "4i", 0.2457, 0, 0.7523], ["La", "8j", 0.2451, 0.1636, 0.2457], ["Ir", "2a", 0, 0, 0], ["S", "2d", 0, 0.5, 0.5], ["S", "4g", 0, 0.3336, 0], ["S", "4h", 0, 0.1705, 0.5]], "relaxed_in": "r²SCAN+rVV10", "starting_structure": "a calculated one from the Alexandria database"}, "ground_state": {"method": "r²SCAN+rVV10", "program": "our DFT code", "energy_above_hull_meV_per_atom": 10, "magnetic_order": "none"}, "run_times": {"this_property": ["Our DFT code, r²SCAN+rVV10 single point with Bader charges (12 atoms, 288 k-points): 22 s on 16 vCPUs (AMD EPYC)."]}}